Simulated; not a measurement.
{"step": "Ni(CH3C(O)CC(CH3)O)(acac)* → Ni(acac)* + CH3C(O)CC(CH3)O*", "abbreviations": {"acac": "acetylacetonate, C5H7O2"}, "face": "NiAl(110)", "about": "Part of a network of reactions for the thermal atomic layer deposition of NiAl on itself. The slab was cut from the crystal at rev-vdW-DF2's lattice (a = 2.881 Å), and is 6.2 Å thick, with its lowest 50% of atoms held and Al and Ni outermost. In rev-vdW-DF2 it had the lowest surface energy of 8 endings of 5 low-index faces that aren't polar, each in its smallest cell, at chemical potentials midway between those of the film's equilibria with its two neighbouring solids. In rev-vdW-DF2's tests of this slab with Cl, CO and an adatom, a finer k-mesh than the energies' moved an energy of adsorption by up to 0.02 eV (1.2%), a wider cell (where the site was the same) by 0.01 eV (1.1%), and more held layers by 0.04 eV (2.9%), where the percentages are of those energies' mean size.", "method": "Plane-wave PAW DFT in our DFT code. rev-vdW-DF2 made the structures and vibrations, from starts that learned potentials proposed, and r²SCAN+rVV10, optB88-vdW and RPBE are single points on those structures. optB88-vdW is close kin to rev-vdW-DF2, so their agreement shows little, and RPBE has no dispersion, so it binds large fragments too weakly. A star marks what is adsorbed. Each fragment is alone in its cell on a clean face, where a film that grows is crowded and rough. Energies are electronic, with no zero-point energy unless they say so. The slab is Al56Ni56, with its lowest 56 atoms held, in a cell of 1.64 nm² by 25 Å, with a dipole correction. Its k-mesh is 2×2 shifted for structures and 3×3 for energies, which are extrapolated from a Gaussian smearing of 0.2 eV. Each energy had a search for lower electronic states. rev-vdW-DF2's also tested for a magnet, and the other methods have spin only where it found one. Wavenumbers are with the slab held still, so by the reduced mass the stretch of a bond to one of its atoms is too low, by up to about half where that atom is much the lighter. Reactants and products are each at their lowest found, and apart, from runs that aren't among those timed here. Atoms count as bonded within 1.22 times the sum of their covalent radii plus 0.1 Å, and hollows of different stacking aren't told apart.", "search": "The learned potential PET-MAD began 32 scans, and refined the lowest, which it also tried at 24 other places. Another learned potential climbed from 32 copies of the lowest tops. DFT tried 4 of the lowest paths, and a lower one may exist. Moves between sites and conformers are taken to be faster than the step. One calculator jumped between all these structures, which is the likely cause of any warning on its trajectory's energy.", "known_errors": ["Against 15 barriers of small molecules on Ru, Rh, Ir and NiAl, derived from measurements (three are those of functionals that match molecular beams, one of them RPBE), the mean absolute error was 0.41 eV (46% of the mean size) in rev-vdW-DF2, 0.50 (55%) in r²SCAN+rVV10, 0.35 (39%) in optB88-vdW and 0.16 (18%) in RPBE. On average rev-vdW-DF2 put the 7 from the gas 0.56 eV (77%) too low, the 5 splittings on the surface 0.29 eV (31%) too low and the 3 recombinations 0.28 eV (22%) too high. In rev-vdW-DF2, 29 differences between them of over 0.2 eV (0.87 on average) were 58% off, and 86% had the right sign. So rev-vdW-DF2 missed our pass mark (0.2 eV and 25%, with differences under 50% off and 85% right in sign). RPBE met it. Trends between faces are barely tested. No measured case had a halogen, a precursor or a large ligand, or was on Mo or a silicide.", "In all 26 whole reactions that were checked against tabulated enthalpies (of metal halides, carbonyls and RuO₄), all four methods put the way from the gaseous precursor to the film too far uphill, by a mean 1.6 to 1.9 eV a molecule (47% to 57% of the mean size). Their spread doesn't show this error, and how it's shared among the steps is unknown.", "A random 162 steps were searched again on PET-MAD alone, about three times as hard and from another seed. In rev-vdW-DF2 its top was over 0.1 eV lower (about 14% of a typical barrier) in 24, and that much higher in 11. Only 10 of the lower ones were converged saddles that lead to the products, and those were at most 0.5 eV lower.", "As a test of the program alone, VASP made r²SCAN+rVV10 single points on the same structures for 1099 steps of smaller fragments without spin. Its barriers differed from our DFT code's by a mean 0.004 eV (0.6% of their mean size), and by at most 0.03."], "outcome": "In DFT a rough band between a minimum of the reactants and one of the products showed no saddle above both, so the top is the highest minimum on it.", "top_above_the_reactants_eV": {"rev-vdW-DF2": 0.25, "r²SCAN+rVV10": 0.23, "optB88-vdW": 0.25, "RPBE": 0.12, "range": "0.13 eV, 61% of their mean size (0.02 eV without RPBE)"}, "reaction_energy_eV": {"rev-vdW-DF2": 0.19, "r²SCAN+rVV10": 0.07, "optB88-vdW": 0.18, "RPBE": -0.42, "range": "0.61 eV, 284% of their mean size (0.12 eV without RPBE)", "signs": "differ, but only by RPBE's"}, "rates": {"about": "By transition-state theory, at kT/h over the highest in free energy of the top and the two sides, with no tunnelling, diffusion or count of equivalent paths. Where two fragments meet, a constant is per site, and is to be multiplied by both coverages. The adsorbate's atoms vibrate harmonically on a rigid slab, with imaginary modes and those under 50 cm⁻¹ raised to that, which understates the entropy of what is loosely bound.", "°C": [200, 300, 400], "forward": {"rev-vdW-DF2_zero_point_change_to_the_top_eV": 0.01, "rev-vdW-DF2_prefactor_over_the_top_at_300_°C_per_s": "1.3e+13", "log10_rate_constant_per_s": {"rev-vdW-DF2": [10.2, 10.8, 11.2], "r²SCAN+rVV10": [10.4, 11.0, 11.4], "optB88-vdW": [10.3, 10.8, 11.2], "RPBE": [11.6, 11.9, 12.1], "range": [1.4, 1.1, 0.9], "range_without_RPBE": [0.2, 0.2, 0.2]}}, "backward": {"rev-vdW-DF2_zero_point_change_to_the_top_eV": 0.0, "rev-vdW-DF2_prefactor_over_the_top_at_300_°C_per_s": "2.4e+12", "log10_rate_constant_per_s": {"rev-vdW-DF2": [11.7, 11.9, 12.0], "r²SCAN+rVV10": [10.6, 11.0, 11.2], "optB88-vdW": [11.7, 11.9, 12.0], "RPBE": [6.6, 7.6, 8.4], "range": [5.1, 4.3, 3.6], "range_without_RPBE": [1.1, 0.9, 0.8]}}}, "in_rev-vdW-DF2": {"apart": {"Ni(CH3C(O)CC(CH3)O)(acac)*": "Ni to 2 Al and 2 Ni; O to 1 Al (×3); C to 1 Ni", "Ni(acac)*": "Ni to 2 Al and 2 Ni; O to 1 Al", "CH3C(O)CC(CH3)O*": "O to 1 Al (×2); C to 1 Ni"}, "along_the_path": {"before": {"eV_against_the_top_on_the_structures_mesh": -0.24, "parting_Ni1–C22_Å": 2.05, "bonded": "Ni to 2 Al and 2 Ni; O to 1 Al (×3); C to 1 Ni"}, "top": {"eV_against_the_top_on_the_structures_mesh": 0.0, "parting_Ni1–C22_Å": 2.9, "bonded": "Ni to 2 Al and 2 Ni; O to 1 Al (×3); C to 2 Ni"}, "after": {"eV_against_the_top_on_the_structures_mesh": 0.0, "parting_Ni1–C22_Å": 2.9, "bonded": "Ni to 2 Al and 2 Ni; O to 1 Al (×3); C to 2 Ni"}}, "at_the_top": {"bonds_to_the_slab_Å": {"Ni1–Al(s)": [2.36, 2.59], "Ni1–Ni(s)": [2.37, 2.38], "O15–Al(s)": [1.89], "O21–Al(s)": [1.85], "C22–Ni(s)": [2.08, 2.29], "O28–Al(s)": [1.85]}, "own_bonds_Å": {"C2–C6": 1.51, "Ni1–O7": 1.91, "C6–O7": 1.27, "C6–C8": 1.42, "C8–C10": 1.39, "C10–C11": 1.49, "Ni1–O15": 2.03, "C10–O15": 1.31, "C16–C20": 1.5, "C20–O21": 1.29, "C20–C22": 1.43, "C22–C23": 1.42, "C23–C24": 1.5, "C23–O28": 1.3}, "bader_charge_e": -2.27, "bader_charges_e": {"Ni1": -0.13, "C2": 0.01, "C6": 0.8, "O7": -1.12, "C8": -0.05, "C10": 0.66, "C11": 0.01, "O15": -1.31, "C16": 0.02, "C20": 0.71, "O21": -1.31, "C22": -0.32, "C23": 0.69, "C24": 0.02, "O28": -1.31}, "work_function_eV": {"clean": 4.87, "with_it": 3.73}, "d_band_centre_of_the_bonded_atoms_when_clean_eV": -1.54, "largest_move_of_a_slab_atom_Å": 0.38, "wavenumbers_cm-1": "44 57 62 66 85 88 108 113 128 129 142 147 153 163 181 184 198 207 229 230 269 275 281 288 306 403 415 436 514 521 542 547 561 607 632 642 658 792 801 921 932 955 994 994 998 1008 1010 1011 1012 1015 1183 1245 1273 1312 1339 1343 1344 1346 1362 1368 1385 1407 1413 1414 1427 1430 1433 1439 1451 1489 1548 2912 2940 2941 2946 2971 2994 3005 3010 3041 3047 3069 3077 3099", "structure_Å": "Ni1 0.00 0.00 1.49; C2 1.51 0.42 5.38; H3 1.04 0.78 6.31; H4 1.76 -0.64 5.46; H5 2.46 0.97 5.25; C6 0.63 0.66 4.18; O7 0.87 -0.10 3.18; C8 -0.34 1.69 4.24; H9 -0.43 2.21 5.19; C10 -1.16 2.14 3.22; C11 -2.12 3.27 3.40; H12 -1.83 4.10 2.73; H13 -3.13 2.96 3.09; H14 -2.14 3.63 4.44; O15 -1.15 1.58 2.03; C16 -1.28 -2.37 3.90; H17 -1.75 -3.21 4.44; H18 -1.57 -1.42 4.37; H19 -0.19 -2.49 4.00; C20 -1.61 -2.46 2.44; O21 -1.01 -3.43 1.84; C22 -2.44 -1.56 1.70; C23 -3.42 -0.81 2.40; C24 -4.05 -1.18 3.72; H25 -3.81 -2.19 4.05; H26 -3.75 -0.45 4.49; H27 -5.14 -1.08 3.60; O28 -3.95 0.25 1.86; Al(s) -1.27 1.82 0.15; Al(s) 1.11 -1.51 0.04; Ni(s) 1.24 1.10 -0.21; Ni(s) -1.58 -0.87 -0.06; Al(s) -1.20 -3.38 0.00; Ni(s) -3.59 -2.38 -0.10; Al(s) -3.75 0.31 0.03"}}, "notes": ["Whatever has over nine atoms other than H is in a wider cell than the rest. Each energy is taken against its own cell's clean slab.", "Another path has a saddle in rev-vdW-DF2, at +0.38 eV from this top."], "run_times": ["a search for a fragment's poses with the learned potential PET-MAD (140 atoms): 1,138 s on 16 vCPUs (AMD EPYC).", "a search for a step's saddles with the learned potential PET-MAD (140 atoms): 2,940 s on 16 vCPUs (AMD EPYC).", "rev-vdW-DF2 search for a saddle and its ends in our DFT code, with the learned potential PET-MAD choosing the steps, 2 runs (140 atoms): 1,244 to 12,678 s each on 16 vCPUs (AMD EPYC).", "rev-vdW-DF2 relaxation of a slab in our DFT code (112 atoms): 39 s on 16 vCPUs (AMD EPYC).", "rev-vdW-DF2 single point on a slab in our DFT code, with a search for lower electronic states, 2 runs (112 atoms): 30 to 340 s each on 16 vCPUs (AMD EPYC).", "r²SCAN+rVV10 single point on a slab in our DFT code, with a search for lower electronic states, 2 runs (112 to 140 atoms): 181 to 325 s each on 16 vCPUs (AMD EPYC).", "optB88-vdW single point on a slab in our DFT code, with a search for lower electronic states, 2 runs (112 to 140 atoms): 49 to 113 s each on 16 vCPUs (AMD EPYC).", "RPBE single point on a slab in our DFT code, with a search for lower electronic states, 2 runs (112 to 140 atoms): 39 to 74 s each on 16 vCPUs (AMD EPYC).", "searches for saddles and their ends with a learned potential, and not DFT (140 atoms): 35 s on one shared H100.", "rev-vdW-DF2 single point on a slab in our DFT code, with a search for lower electronic states (140 atoms): 375 s on 32 vCPUs (AMD EPYC).", "rev-vdW-DF2 force constants of an adsorbate by finite differences in our DFT code, 5 runs (140 atoms): 1,813 to 2,868 s each on 16 vCPUs (AMD EPYC)."]}